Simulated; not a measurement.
{"material": "amorphous AlN", "defect": "As in place of Al", "method": "These results are calculated by density functional theory, in the hybrid HSE06 unless a key names another functional. The film is modelled by 6 periodic cells, with no surface, which were chosen from 12 for a low energy and a wide gap. First the learned potential PET-MAD-S 1.6 quenched them from the melt at about 100 K/ps, with springs to keep hot anions from pairing. r²SCAN then aged each by keeping whichever of over 100 local disturbances lowered it, and r²SCAN+rVV10 relaxed it to zero stress. Plain r²SCAN then relaxed its atoms once more. Each site is a random Al atom of a cell. The film only relaxes about the defect, and isn't melted or annealed with it, so an impurity that was there during growth may be bonded otherwise. Our plane-wave PAW DFT code relaxed each charge at fixed volume and spin, first in r²SCAN (500 eV) from distorted starts and from the neighbouring charges' structures, and then in HSE06 (450 eV) from the best of those, at the k-point (¼, ¼, ¼), with Γ too for the band edges. Spin–orbit coupling and zero-point motion are left out. Charged cells have Kumagai and Oba's correction, and vertical levels that of Gake et al., both in our own code, with the film's dielectric constants from perturbation theory in r²SCAN, at Γ in one to three of its cells.", "known_error": "In our tests, mostly on vacancies, H and main-group guests in oxides and nitrides, a site's thermodynamic level in HSE06 moved by 0.05 eV in VASP at the same structures (root mean square), by 0.2 in a cell four times as large, and by 0.2 with 60% more starts, which moved a mean of six sites by 0.1. Most hardly moved, and a few by 1 eV or more. Those starts moved HSE06's vertical levels by 0.4 eV, and formation energies in both HSE06 and r²SCAN by 0.2, apart from two sites in Si₃N₄. Where we compared them, HSE06's gaps of such cells lay from about 1.5 eV under measured ones (SiO₂ and AlN) to about 1 over (Nb₂O₅), so whether a level near an edge is in a real film's gap isn't settled.", "check_against_measurements": "We found no measured level of an identified defect in an amorphous nitride. In HSE06, eleven vertical levels in amorphous oxides were 0.9 eV from measured absorption, photoemission and detrapping energies (root mean square), which misses our bar of 0.6, though an absorption also has the attraction that these leave out. The error in a change was 1.2 eV, against 2.1 for predicting none. HSE06's thermodynamic levels in two silicate glasses failed against redox potentials in melts: under 80% of pairs were in order, and changes were worse than predicting none. A melt compensates each charge and these cells don't, and the errors follow the defect's charge, by about 1 eV for each unit.", "definitions": "A level is the Fermi level at which two relaxed charges are equal in energy, whatever barrier lies between them. A vertical level keeps the atoms of its first charge, and has no attraction between electron and hole. Each method's edges are its own highest filled and lowest empty levels of the same cell with nothing added. They can be tail states, and they and the film's own traps can lie on the miscoordinated atoms that a fast quench leaves. U is the level at which a charge gains an electron less that at which it loses one. It is given only at sites where every carrier is on or beside the defect, and the spin on the As changes in both steps with no bond between anions made or broken, so its mean needn't be the difference of the mean levels. A carrier counts as spread if under about half of it lies in a sphere of 15 atoms' volume. So small a cell can't hold a shallow, hydrogen-like state. A state with no unpaired electron is spin-restricted. Each method has its own state of each charge, which is the lowest that it found, except that one with a spread carrier has to be 0.7 eV lower to count, and one with a carrier trapped elsewhere 0.5 eV. Charges that weren't tried can be lower, as the film itself can trap further carriers. A bond is any contact within 0.45 Å of the covalent radii's sum that no third atom bridges at over 80°. Formation energies have the Fermi level at the method's own valence edge, and exchange atoms with black As and fcc Al. They leave out what the glass itself gained, where undoing the defect shows a gain. If the As held all the change, its formal valence would be the charge plus 3. An atom's spin or share is that in its Voronoi cell.", "charges_tried": ["+2", "+1", "0", "−1"], "site": "6 of 6", "place_angstrom": [8.33, 1.03, 4.96], "bonds_of_the_Al_that_was_there_in_r2scan": "N at 1.94, N at 1.94, N at 2.05, N at 2.26, N at 2.27 Å", "the_host_cells_atoms_by_number_of_bonds_in_r2scan": {"Al": {"4": 51, "5": 3}, "N": {"3": 1, "4": 49, "5": 4}}, "structure_before_relaxing_made_from_the_r2scan_host": {"lattice_angstrom": [[10.345, -0.01, -0.03], [-0.01, 10.449, 0.136], [-0.03, 0.136, 10.866]], "positions_angstrom": {"Al1": [2.64, 5.75, 8.43], "Al2": [3.62, 6.28, 2.15], "Al3": [2.04, 7.48, 6.22], "Al4": [5.3, 8.12, 1.53], "Al5": [7.94, 7.96, 10.66], "Al6": [5.84, 3.14, 5.08], "Al7": [6.92, 2.48, 2.46], "Al8": [7.65, 4.36, 9.12], "Al9": [6.53, 1.86, 7.75], "Al10": [9.34, 6.82, 5.36], "Al11": [10.36, 9.59, 3.05], "Al12": [4.44, 0.67, 1.73], "Al13": [5.62, 0.11, 3.79], "Al14": [2.45, 4.37, 10.92], "Al15": [2.85, 9.92, 7.93], "Al16": [1.67, 7.42, 3.79], "Al17": [7.8, 7.5, 7.73], "Al18": [0.64, 2.03, 5.98], "Al19": [1.8, 2.66, 8.92], "Al20": [5.23, 5.73, 10.55], "Al21": [6.14, 2.59, 10.86], "Al22": [9.36, 6.73, 2.47], "Al23": [0.4, 8.05, 8.86], "Al24": [0.54, 1.56, 3.34], "Al25": [3.15, 2.39, 3.88], "Al26": [5.68, 9.65, 6.61], "Al27": [4.69, 4.04, 8.49], "Al28": [10.06, 10.11, 10.99], "Al29": [8.53, 9.84, 7.49], "Al30": [0.27, 9.4, 5.95], "Al31": [2.78, 9.32, 10.89], "Al32": [9.11, 4.09, 4.35], "Al33": [3.48, 5.15, 5.01], "Al34": [10.17, 5.59, 10.41], "Al35": [7.68, 0.61, 10.3], "Al36": [5.56, 6.44, 7.21], "Al37": [9.65, 2.34, 0.02], "Al38": [3.6, 1.76, 6.74], "Al39": [4.8, 7.65, 4.52], "Al40": [7.97, 4.5, 6.61], "Al41": [4.19, 0.7, 9.64], "Al42": [6.62, 5.7, 3.8], "Al43": [1.18, 4.6, 2.5], "Al44": [5.08, 8.02, 9.23], "Al45": [2.92, 10.09, 4.82], "Al46": [0.63, 4.9, 7.14], "Al47": [1.4, 7.38, 0.96], "Al48": [4.95, 3.97, 2.18], "Al49": [7.71, 8.61, 4.57], "Al50": [1.81, 1.55, 1.06], "Al51": [8.36, 4.76, 1.29], "Al52": [7.67, 10.29, 2.05], "Al53": [9.46, 1.95, 8.0], "N54": [5.98, 4.13, 9.87], "N55": [0.46, 7.91, 2.46], "N56": [3.27, 7.87, 1.24], "N57": [9.7, 2.33, 4.52], "N58": [6.03, 7.5, 10.78], "N59": [3.22, 0.49, 0.4], "N60": [3.07, 8.22, 4.76], "N61": [5.84, 9.87, 2.08], "N62": [0.7, 6.13, 8.79], "N63": [7.28, 4.28, 4.94], "N64": [0.55, 7.65, 5.19], "N65": [1.05, 10.38, 4.45], "N66": [7.84, 1.72, 0.98], "N67": [8.13, 6.94, 3.87], "N68": [2.37, 2.3, 5.52], "N69": [3.87, 0.68, 3.49], "N70": [0.99, 8.83, 10.5], "N71": [4.44, 6.21, 8.76], "N72": [2.98, 4.07, 9.14], "N73": [9.6, 5.1, 5.93], "N74": [1.31, 5.5, 0.75], "N75": [8.6, 8.37, 6.25], "N76": [0.31, 0.53, 1.61], "N77": [4.03, 4.94, 0.94], "N78": [1.45, 8.81, 7.45], "N79": [6.04, 1.22, 9.56], "N80": [8.82, 8.44, 8.93], "N81": [5.07, 6.1, 5.5], "N82": [7.96, 3.04, 7.82], "N83": [8.89, 6.48, 0.65], "N84": [5.23, 2.29, 1.53], "N85": [1.81, 2.74, 2.59], "N86": [3.94, 10.38, 6.47], "N87": [1.17, 2.86, 10.68], "N88": [6.04, 8.19, 7.69], "N89": [8.58, 10.01, 3.69], "N90": [6.69, 1.64, 4.13], "N91": [2.9, 1.29, 8.42], "N92": [3.86, 9.33, 9.39], "N93": [2.34, 5.64, 6.58], "N94": [5.27, 6.83, 2.89], "N95": [7.3, 5.74, 7.82], "N96": [5.13, 2.9, 6.97], "N97": [8.31, 9.46, 0.56], "N98": [9.69, 4.82, 2.73], "N99": [4.41, 3.75, 4.01], "N100": [9.81, 0.56, 6.61], "N101": [7.1, 0.41, 6.77], "N102": [9.38, 1.06, 9.64], "N103": [6.82, 4.38, 2.23], "N104": [5.96, 9.05, 4.88], "N105": [8.92, 4.17, 10.49], "N106": [0.53, 3.06, 7.61], "N107": [2.39, 5.72, 3.46], "As108": [8.33, 1.03, 4.96]}}, "gap_in_hse06_ev": 3.47, "gap_in_r2scan_ev": 2.75, "levels": [{"charges": "+2/+1", "above_valence_edge_in_hse06_ev": 0.82, "below_conduction_edge_in_hse06_ev": 2.64, "above_valence_edge_in_r2scan_ev": 0.15}, {"charges": "+1/0", "above_valence_edge_in_hse06_ev": 0.64, "below_conduction_edge_in_hse06_ev": 2.83, "above_valence_edge_in_r2scan_ev": 0.22}, {"charges": "0/−1", "above_valence_edge_in_hse06_ev": 3.18, "below_conduction_edge_in_hse06_ev": 0.29, "above_valence_edge_in_r2scan_ev": 2.54}, {"charges": "+2/0", "above_valence_edge_in_hse06_ev": 0.73, "below_conduction_edge_in_hse06_ev": 2.74, "above_valence_edge_in_r2scan_ev": 0.19}], "vertical_levels": [{"from_charge": "+2", "to_charge": "+1", "above_valence_edge_in_hse06_ev": 2.21, "below_conduction_edge_in_hse06_ev": 1.26}, {"from_charge": "+1", "to_charge": "+2", "above_valence_edge_in_hse06_ev": -0.31, "below_conduction_edge_in_hse06_ev": 3.78, "notes_on_hse06": ["Here it lies within the valence band."]}, {"from_charge": "+1", "to_charge": "0", "above_valence_edge_in_hse06_ev": 1.82, "below_conduction_edge_in_hse06_ev": 1.65}, {"from_charge": "−1", "to_charge": "0", "above_valence_edge_in_hse06_ev": 1.54, "below_conduction_edge_in_hse06_ev": 1.93}], "u_by_charge_in_hse06_ev": {"+1": -0.18, "0": 2.54}, "states_in_hse06": [{"charge": "+2", "unpaired_electrons": 0, "lowest_of_the_charges_tried_at_fermi_levels": "below 0.73 eV", "formation_energy_in_r2scan_ev": 3.57, "correction_included_in_hse06_ev": 1.01, "bonds_of_the_added_As": "N at 1.89, N at 1.90, N at 1.94, N at 2.12, N at 2.14 Å", "other_minima": [{"uncorrected_energy_over_this_in_hse06_ev": 0.19, "unpaired_electrons": 0}, {"uncorrected_energy_over_this_in_hse06_ev": 0.76, "unpaired_electrons": 2, "carriers": "some trapped elsewhere in the film"}], "unpaired_electrons_tried_in_either_method": [0, 2], "starts": {"HSE06": 3, "r²SCAN": 15}, "largest_force_ev_per_angstrom": 0.005}, {"charge": "+1", "unpaired_electrons": 1, "carriers": "on or beside the defect", "formation_energy_in_r2scan_ev": 3.72, "correction_included_in_hse06_ev": 0.31, "bonds_of_the_added_As": "N at 1.88, N at 1.89, N at 1.96 Å", "atoms_with_most_spin": [{"atom": "N101", "spin": 0.36, "from_the_added_atom_angstrom": 2.6, "bonds": "Al at 1.82, Al at 1.85, Al at 1.87 Å"}, {"atom": "As108", "spin": 0.22}, {"atom": "N100", "spin": 0.11, "from_the_added_atom_angstrom": 2.6, "bonds": "Al at 1.87, Al at 1.92, Al at 1.97, Al at 1.99 Å"}], "unpaired_electrons_tried_in_either_method": [1], "starts": {"HSE06": 1, "r²SCAN": 13}, "largest_force_ev_per_angstrom": 0.037, "relaxed_positions_of_atoms_that_moved_over_0.15_angstrom": {"N100": [9.96, 0.52, 6.78], "N101": [7.04, 0.34, 7.02], "As108": [8.3, 1.0, 4.81]}}, {"charge": "0", "unpaired_electrons": 0, "carriers": "on or beside the defect", "lowest_of_the_charges_tried_at_fermi_levels": "above 0.73 eV and below 3.18 eV", "formation_energy_in_r2scan_ev": 3.94, "bonds_of_the_added_As": "N at 1.89, N at 1.92, N at 1.98 Å", "unpaired_electrons_tried_in_either_method": [0, 2], "starts": {"HSE06": 1, "r²SCAN": 28}, "largest_force_ev_per_angstrom": 0.01, "relaxed_positions_of_atoms_that_moved_over_0.15_angstrom": {"Al26": [5.74, 9.63, 6.77], "Al29": [8.69, 9.81, 7.47], "Al35": [7.54, 0.26, 9.62], "Al52": [7.61, 10.45, 1.79], "N66": [7.9, 1.87, 1.12], "N68": [2.37, 2.14, 5.49], "N79": [5.93, 1.32, 9.66], "N89": [8.53, 10.05, 3.46], "N97": [8.18, 9.49, 0.35], "N100": [10.08, 0.49, 6.84], "N101": [7.1, 0.17, 7.65], "As108": [8.31, 0.96, 4.74]}}, {"charge": "−1", "unpaired_electrons": 1, "carriers": "on or beside the defect", "lowest_of_the_charges_tried_at_fermi_levels": "above 3.18 eV", "formation_energy_in_r2scan_ev": 6.48, "correction_included_in_hse06_ev": 0.04, "bonds_of_the_added_As": "N at 1.93, N at 1.94 Å", "atoms_with_most_spin": [{"atom": "As108", "spin": 0.56}, {"atom": "N89", "spin": 0.12, "from_the_added_atom_angstrom": 2.8, "bonds": "Al at 1.82, Al at 1.83, Al at 1.83 Å"}], "unpaired_electrons_tried_in_either_method": [1], "starts": {"HSE06": 1, "r²SCAN": 14}, "largest_force_ev_per_angstrom": 0.03, "relaxed_positions_of_atoms_that_moved_over_0.15_angstrom": {"Al26": [5.75, 9.62, 6.75], "Al28": [9.95, 10.13, 10.88], "Al29": [8.72, 9.79, 7.5], "Al35": [7.52, 0.29, 9.61], "Al52": [7.63, 10.36, 1.78], "N66": [7.89, 1.84, 1.09], "N68": [2.38, 2.11, 5.5], "N79": [5.91, 1.34, 9.63], "N80": [8.89, 8.32, 8.87], "N89": [8.54, 9.8, 3.27], "N97": [8.15, 9.49, 0.27], "N100": [10.05, 0.5, 6.82], "N101": [7.11, 0.15, 7.66], "As108": [8.2, 1.25, 5.1]}}]}